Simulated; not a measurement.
{"material": "amorphous SiO₂/largely crystalline HfO₂ with an oxide layer of 75% Ti and 25% V", "family": "dipole layers between amorphous silica and largely crystalline hafnia", "design": {"dopant": "V", "codopant": "Ti", "share": 75}, "added_cations_1e14_per_cm2": {"Ti": 5.44, "V": 1.81}, "method": "Learned potentials made this structure. NEP89 quenched the two films, and PET-MAD relaxed them, and then, with every mass set to 25 u, melted the middle of the stack at 5000 K, held it at 3200 K for 4.5 ps, cooled it to 1400 K in 9 ps and then to 100 K, and relaxed it. r²SCAN at 500 eV (PAW, Γ point, dipole correction) then relaxed it for up to 12 steps, towards 0.12 eV/Å. Atoms tagged 0 stayed where the potentials put them, and those tagged 2 moved as one body. The undoped stacks' and crystalline oxides' values were calculated beforehand in the DFT code, with the same PAW files. A threshold shift is the vacuum step of a blank, which is the same stack with a layer of HfO₂, less this stack's.", "check_against_measurements": "This method missed its check: for six elements, differences between mean shifts were 0.32 V off, where 0.25 was allowed and predicting no change gives 0.44. That supports a large change's direction, and not its size. The other quantities are unchecked. Measured with Ti alone, in other stacks: about +0.25 V for 1 nm of its oxide (Maeng et al., Applied Physics Letters 96, 082905, 2010). No measured shift was compared for V.", "limits": "There is no silicon channel, gate metal or fixed charge, and the layer was put at the interface by hand. The potentials have no explicit long-range electrostatics. PET-MAD's energies favour large dipoles more than r²SCAN's do, so it probably exaggerates differences between layers. The slab's free faces can set its gap. The melt's height is fixed by an assumed volume for each oxide, which the added thickness mostly repeats.", "note": "This is one small glass. Its step scatters from glass to glass by 0.6 to 1.2 V, depending on the layer, so only the mean of many is a prediction. A state's shares are as the DFT code divides it among the atoms, and another division would give other shares.", "zero_of_the_shifts": "The blank only adds HfO₂ to HfO₂, which should shift nothing, yet its vacuum step lies 0.26 ± 0.05 V from that of the stack with no layer, for an unknown cause. So the zero of these shifts is unsure by about that much, and those from the blank were mostly more negative than the measured ones. This layer's mean shift is negative from the blank and positive from the stack with no layer, so the calculation doesn't show which way it moves a threshold.", "threshold_shift_of_all_cells_V": {"mean": -0.18, "standard_error": 0.066, "cells": 126, "mean_from_the_stack_with_no_layer": 0.095}, "r2SCAN": {"vacuum_step_hafnia_less_silica_eV": -0.718, "slab_gap_eV": 2.382, "highest_filled_state_shares": {"O": 0.95, "Si": 0.0, "Hf": 0.05, "Ti": 0.0, "V": 0.0}, "lowest_empty_state_shares": {"O": 0.24, "Si": 0.0, "Hf": 0.03, "Ti": 0.02, "V": 0.7}, "threshold_shift_V": -0.056, "largest_force_left_eV_per_angstrom": 0.111, "dopants": {"Ti": {"effective_coordination_number": 3.93, "oxygen_bond_angstrom": 1.839, "share_of_its_oxygens_on_Si": 0.12, "share_of_its_oxygens_on_Hf": 0.83}, "V": {"effective_coordination_number": 3.89, "oxygen_bond_angstrom": 1.718, "share_of_its_oxygens_on_Si": 0.0, "share_of_its_oxygens_on_Hf": 0.88}}, "Si_O_Si_bridges": 45, "oxygens_on_one_Si": 6, "O_O_bonds": 0}, "structure_from_the_learned_potentials": {"cell_angstrom": [10.5, 10.5, 29.0], "elements": "O O O O O O Si O O O O Si O Si O O O O O O Si Si O O O Si O O Si Si O O Si O O O Si Si O O O Si O Si O Si O O O O O Si Si Si O O Si Si O Si O Si O Si O O O Si O O O Si O O O Hf O O O Hf Hf Hf O O O Hf Hf O O O O O O O O O O O Hf O O Hf O Hf O Hf O O Hf Hf O O Hf O O Hf Hf Hf O O O O O Hf Hf Hf O O O O O O Hf O O O Hf Hf O O Hf Hf O O O Ti Ti O O O O O V Ti O V O Ti Ti O O O O Ti O O O O O", "tags": "1000110101101101010001000110101111010011010010111001100011011011001000101211222212112122121222211111122121122121211221122221211112122112111222121111111111111111111111111", "positions_angstrom": [[1.046, 1.294, 13.01], [0.661, 9.747, 8.137], [6.392, 0.08, 5.872], [7.056, 6.276, 7.762], [9.195, 1.188, 11.78], [6.605, 4.36, 9.616], [3.548, 4.322, 8.384], [8.021, 4.995, 15.75], [1.014, 5.761, 5.514], [2.31, 8.658, 10.143], [5.289, 0.967, 12.915], [2.032, 4.522, 5.813], [3.94, 7.005, 11.499], [6.462, 9.348, 9.899], [0.21, 8.219, 6.019], [8.593, 2.126, 9.431], [8.786, 9.761, 6.862], [3.528, 5.348, 9.613], [6.623, 9.384, 8.287], [3.448, 2.837, 9.031], [7.683, 5.137, 8.693], [3.647, 8.562, 11.103], [4.848, 4.446, 7.415], [6.923, 8.059, 5.937], [3.56, 4.6, 5.161], [10.227, 6.357, 9.524], [4.909, 4.409, 11.647], [0.083, 6.417, 7.926], [1.681, 9.971, 9.398], [8.781, 2.547, 7.887], [7.23, 8.036, 10.486], [2.444, 4.877, 12.114], [1.393, 1.182, 14.625], [3.363, 9.484, 12.402], [0.452, 0.403, 5.759], [10.438, 4.618, 13.206], [10.4, 6.648, 6.316], [6.131, 1.59, 6.44], [0.518, 5.326, 10.516], [6.411, 7.996, 12.932], [1.228, 3.154, 5.364], [0.896, 5.381, 12.139], [7.602, 1.926, 6.999], [0.953, 1.858, 6.325], [10.276, 7.825, 10.246], [5.069, 4.354, 5.808], [8.708, 5.851, 9.687], [4.918, 9.169, 10.304], [8.361, 2.469, 14.548], [2.431, 1.623, 6.935], [10.278, 2.245, 7.379], [0.174, 0.5, 11.893], [7.963, 1.572, 10.801], [3.51, 1.493, 8.127], [5.62, 2.829, 5.488], [5.017, 1.381, 7.593], [7.377, 7.232, 11.902], [6.464, 4.292, 11.232], [8.871, 6.285, 5.829], [3.691, 5.421, 11.233], [0.906, 0.452, 10.449], [7.275, 6.494, 6.17], [8.884, 7.415, 12.452], [10.288, 7.961, 11.887], [2.263, 4.556, 7.425], [8.531, 4.134, 7.755], [7.055, 0.262, 10.512], [10.399, 9.663, 6.692], [6.222, 5.468, 5.416], [3.064, 0.186, 8.936], [10.486, 9.471, 12.375], [7.186, 9.444, 6.751], [2.602, 3.345, 17.58], [3.989, 10.162, 23.826], [5.977, 6.046, 18.14], [9.338, 7.481, 19.74], [9.226, 2.515, 21.825], [7.485, 7.722, 23.781], [7.491, 10.164, 23.829], [5.736, 3.763, 23.409], [5.426, 3.017, 19.858], [7.488, 1.104, 22.304], [5.651, 2.724, 17.886], [7.428, 1.389, 20.129], [3.987, 2.469, 23.776], [4.169, 2.52, 16.462], [3.992, 6.349, 22.303], [9.238, 10.485, 22.015], [7.103, 0.29, 17.159], [3.986, 4.912, 23.834], [0.575, 6.444, 20.16], [2.232, 2.509, 21.824], [0.492, 4.909, 23.839], [9.233, 7.763, 21.823], [5.74, 10.486, 22.012], [7.429, 3.92, 19.332], [9.597, 6.949, 17.784], [7.14, 5.609, 11.887], [4.331, 6.418, 16.774], [7.533, 6.58, 20.244], [1.65, 8.757, 17.627], [5.741, 9.014, 23.401], [5.734, 2.512, 21.821], [6.383, 8.7, 14.736], [7.486, 4.914, 23.838], [2.248, 2.406, 19.616], [1.764, 1.028, 18.144], [0.482, 2.467, 23.779], [9.235, 3.764, 23.413], [5.843, 7.521, 19.597], [5.74, 5.233, 22.019], [3.739, 3.899, 19.902], [7.488, 6.352, 22.309], [0.417, 3.697, 19.122], [8.556, 2.896, 17.267], [2.242, 9.011, 23.401], [0.492, 6.346, 22.306], [9.07, 2.679, 19.434], [0.929, 6.986, 12.484], [2.248, 7.758, 21.817], [7.481, 2.471, 23.781], [3.995, 7.72, 23.774], [9.24, 5.237, 22.026], [2.149, 7.629, 19.52], [3.988, 1.1, 22.301], [8.738, 1.11, 16.229], [4.471, 8.26, 17.945], [2.927, 1.805, 14.796], [7.974, 8.786, 18.999], [0.497, 7.717, 23.773], [0.304, 8.953, 19.746], [2.24, 5.231, 22.016], [9.239, 9.016, 23.406], [0.458, 4.629, 16.259], [9.271, 0.85, 18.441], [0.49, 10.158, 23.832], [6.871, 4.36, 17.28], [9.552, 4.064, 14.969], [8.075, 8.1, 15.726], [2.236, 10.483, 22.013], [0.487, 1.099, 22.306], [2.238, 3.763, 23.409], [9.914, 9.812, 16.751], [5.741, 7.762, 21.817], [4.838, 4.505, 16.323], [7.426, 10.485, 18.842], [1.337, 4.658, 17.777], [2.427, 6.149, 18.027], [5.726, 2.239, 15.201], [5.636, 7.143, 15.574], [5.726, 9.715, 19.494], [4.064, 1.386, 20.051], [4.217, 9.914, 18.592], [0.491, 10.431, 18.607], [7.504, 0.099, 14.64], [9.53, 8.093, 16.486], [0.171, 1.788, 15.48], [6.738, 1.61, 13.93], [3.865, 0.185, 13.691], [0.201, 7.611, 15.355], [0.494, 1.284, 20.207], [1.822, 10.11, 14.825], [2.966, 7.298, 15.535], [1.782, 8.52, 15.835], [4.167, 0.58, 17.365], [7.126, 2.792, 11.642], [2.959, 9.556, 19.654], [4.023, 6.87, 20.179], [4.687, 9.749, 14.906]]}, "structure_after_r2SCAN": {"cell_angstrom": [10.5, 10.5, 29.0], "elements": "O O O O O O Si O O O O Si O Si O O O O O O Si Si O O O Si O O Si Si O O Si O O O Si Si O O O Si O Si O Si O O O O O Si Si Si O O Si Si O Si O Si O Si O O O Si O O O Si O O O Hf O O O Hf Hf Hf O O O Hf Hf O O O O O O O O O O O Hf O O Hf O Hf O Hf O O Hf Hf O O Hf O O Hf Hf Hf O O O O O Hf Hf Hf O O O O O O Hf O O O Hf Hf O O Hf Hf O O O Ti Ti O O O O O V Ti O V O Ti Ti O O O O Ti O O O O O", "tags": "1000110101101101010001000110101111010011010010111001100011011011001000101211222212112122121222211111122121122121211221122221211112122112111222121111111111111111111111111", "positions_angstrom": [[1.069, 1.331, 12.878], [0.661, 9.747, 8.137], [6.392, 0.08, 5.872], [7.056, 6.276, 7.762], [9.191, 1.142, 11.743], [6.61, 4.346, 9.606], [3.548, 4.322, 8.384], [8.096, 5.046, 15.536], [1.014, 5.761, 5.514], [2.334, 8.61, 10.081], [5.356, 0.938, 12.718], [2.032, 4.522, 5.813], [3.96, 6.988, 11.494], [6.478, 9.315, 9.89], [0.21, 8.219, 6.019], [8.608, 2.121, 9.422], [8.786, 9.761, 6.862], [3.558, 5.356, 9.602], [6.623, 9.384, 8.287], [3.448, 2.837, 9.031], [7.683, 5.137, 8.693], [3.658, 8.531, 11.063], [4.848, 4.446, 7.415], [6.923, 8.059, 5.937], [3.56, 4.6, 5.161], [10.234, 6.354, 9.515], [4.928, 4.382, 11.633], [0.083, 6.417, 7.926], [1.697, 9.939, 9.377], [8.781, 2.547, 7.887], [7.272, 8.005, 10.435], [2.473, 4.846, 12.083], [1.48, 1.245, 14.469], [3.343, 9.484, 12.325], [0.452, 0.403, 5.759], [10.474, 4.584, 13.112], [10.4, 6.648, 6.316], [6.131, 1.59, 6.44], [0.555, 5.313, 10.46], [6.422, 8.024, 12.834], [1.228, 3.154, 5.364], [0.934, 5.363, 12.077], [7.602, 1.926, 6.999], [0.953, 1.858, 6.325], [10.282, 7.821, 10.231], [5.069, 4.354, 5.808], [8.718, 5.835, 9.688], [4.938, 9.131, 10.277], [8.44, 2.483, 14.339], [2.431, 1.623, 6.935], [10.278, 2.245, 7.379], [0.177, 0.472, 11.844], [7.974, 1.538, 10.764], [3.51, 1.493, 8.127], [5.62, 2.829, 5.488], [5.017, 1.381, 7.593], [7.407, 7.216, 11.862], [6.478, 4.28, 11.219], [8.871, 6.285, 5.829], [3.72, 5.406, 11.224], [0.895, 0.409, 10.405], [7.275, 6.494, 6.17], [8.907, 7.385, 12.424], [10.311, 7.944, 11.872], [2.263, 4.556, 7.425], [8.531, 4.134, 7.755], [7.069, 0.235, 10.484], [10.399, 9.663, 6.692], [6.222, 5.468, 5.416], [3.064, 0.186, 8.936], [10.505, 9.456, 12.369], [7.186, 9.444, 6.751], [2.7, 3.358, 17.361], [4.117, 10.119, 23.537], [6.046, 6.021, 17.915], [9.465, 7.462, 19.451], [9.353, 2.472, 21.536], [7.613, 7.679, 23.492], [7.619, 10.122, 23.54], [5.864, 3.72, 23.12], [5.562, 2.988, 19.586], [7.616, 1.062, 22.014], [5.753, 2.74, 17.608], [7.535, 1.38, 19.852], [4.115, 2.426, 23.487], [4.264, 2.587, 16.218], [4.119, 6.306, 22.014], [9.366, 10.442, 21.726], [7.19, 0.261, 16.886], [4.114, 4.87, 23.545], [0.708, 6.405, 19.841], [2.359, 2.466, 21.534], [0.619, 4.866, 23.549], [9.361, 7.72, 21.534], [5.868, 10.443, 21.722], [7.552, 3.903, 19.072], [9.728, 6.957, 17.49], [7.152, 5.595, 11.871], [4.417, 6.433, 16.535], [7.655, 6.588, 19.954], [1.715, 8.705, 17.326], [5.869, 8.971, 23.112], [5.862, 2.47, 21.531], [6.468, 8.787, 14.607], [7.614, 4.871, 23.549], [2.362, 2.355, 19.326], [1.832, 1.025, 17.807], [0.609, 2.424, 23.49], [9.363, 3.721, 23.124], [5.943, 7.517, 19.334], [5.868, 5.19, 21.73], [3.86, 3.835, 19.651], [7.616, 6.31, 22.019], [0.536, 3.652, 18.917], [8.684, 2.932, 16.977], [2.37, 8.968, 23.112], [0.62, 6.304, 22.017], [9.184, 2.667, 19.174], [0.969, 6.966, 12.42], [2.375, 7.715, 21.527], [7.609, 2.428, 23.492], [4.123, 7.677, 23.485], [9.368, 5.194, 21.737], [2.276, 7.631, 19.243], [4.116, 1.057, 22.012], [8.832, 1.111, 15.976], [4.517, 8.29, 17.722], [3.014, 1.869, 14.583], [8.143, 8.798, 18.705], [0.625, 7.674, 23.484], [0.422, 8.924, 19.469], [2.368, 5.188, 21.727], [9.367, 8.973, 23.117], [0.566, 4.7, 16.107], [9.359, 0.864, 18.167], [0.617, 10.115, 23.543], [6.962, 4.386, 17.034], [9.624, 4.043, 14.879], [8.235, 8.145, 15.445], [2.364, 10.44, 21.723], [0.615, 1.056, 22.017], [2.365, 3.72, 23.12], [10.03, 9.848, 16.478], [5.869, 7.719, 21.527], [4.927, 4.538, 16.046], [7.534, 10.468, 18.575], [1.444, 4.687, 17.611], [2.57, 6.159, 17.774], [5.816, 2.301, 14.945], [5.797, 7.233, 15.478], [5.855, 9.692, 19.231], [4.207, 1.32, 19.732], [4.318, 9.97, 18.363], [0.593, 10.41, 18.312], [7.6, 0.145, 14.397], [9.683, 8.121, 16.214], [0.268, 1.872, 15.322], [6.826, 1.656, 13.69], [3.938, 0.223, 13.541], [0.339, 7.655, 15.057], [0.634, 1.22, 19.918], [1.911, 10.185, 14.672], [3.103, 7.271, 15.227], [1.935, 8.515, 15.548], [4.263, 0.609, 17.122], [7.145, 2.767, 11.615], [2.998, 9.602, 19.348], [4.138, 6.853, 19.911], [4.737, 9.792, 14.775]]}, "run_times": ["melt and quench of 2 cells with the learned potential PET-MAD, 64 runs (169 atoms): 1,965 to 6,290 s each on 4 vCPUs (AMD EPYC, Intel Xeon).", "r²SCAN relaxation, 128 runs (169 atoms): 113 to 1,026 s each on 16 vCPUs (AMD EPYC, Intel Xeon).", "HSE06 single point, 4 runs (169 atoms): 698 to 1,092 s each on 16 vCPUs (AMD EPYC, Intel Xeon)."]}